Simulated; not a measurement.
{"formula": "Ca2Au4Zn3Al", "space_group": "P-4m2", "property": "Bader charges", "method": {"name": "r²SCAN, with Bader's analysis of the density", "program": "our DFT code", "known_error": "In our tests on over 100 crystals, our DFT code's and VASP's mean charges of an element differed by 0.01 e in the median, and by about 0.3 e at most, in perchlorates, where our DFT code's match a calculation with all the electrons."}, "notes": ["Sites are numbered by element in the order of the structure's list, and are given only where an element's atoms differ by 0.05 e or more.", "A Bader charge is not an oxidation state: in a salt it's usually smaller, and in an alloy it also counts how the atoms share the space.", "Our own script averages the atoms' charges, and gives any maximum of the density on a bond between two like atoms of a non-metal or metalloid to those atoms.", "Electrons between the atoms, as in an electride, count as an atom's unless the density has a maximum there.", "The values leave out spin–orbit coupling."], "values": {"mean_charges_e": {"Ca": 1.48, "Au": -1.34, "Zn": 0.27, "Al": 1.58}, "charges_of_unlike_sites_e": {"Au1": -0.8, "Au2": -0.81, "Au3": -1.87}, "mean_basin_volumes_Å3": {"Ca": 14.6, "Au": 28.9, "Zn": 15.4, "Al": 10.1}}, "structure": {"cell": {"a": 4.347, "c": 10.637}, "sites": [["Ca", "2g", 0, 0.5, 0.2437], ["Au", "1a", 0, 0, 0], ["Au", "1b", 0.5, 0.5, 0], ["Au", "2g", 0, 0.5, 0.6326], ["Zn", "1c", 0.5, 0.5, 0.5], ["Zn", "2g", 0, 0.5, 0.8685], ["Al", "1d", 0, 0, 0.5]], "relaxed_in": "r²SCAN", "starting_structure": "a calculated one from the Alexandria database"}, "ground_state": {"method": "r²SCAN", "program": "our DFT code", "energy_above_hull_meV_per_atom": 31, "magnetic_order": "none"}, "run_times": {"this_property": ["Our DFT code, r²SCAN single point with Bader charges (10 atoms, 432 k-points): 36 s on 4 vCPUs (AMD EPYC)."]}}